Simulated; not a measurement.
{"formula": "HfZr2Ni3PdAs4", "space_group": "Pm", "property": "electric field gradients and quadrupole couplings", "method": {"name": "r²SCAN", "program": "our DFT code", "known_error": "In our tests on 74 crystals, 83 quadrupole couplings of various elements lay typically 10% from the measured ones, and within 25% four times in five, though small ones can be far off."}, "notes": ["The gradients are for atoms at rest. Vzz is the tensor's principal value of largest size. A coupling is the size of eQVzz/h, for the isotope's tabulated quadrupole moment Q (Stone, IAEA, INDC(NDS)-0833, 2021). A site's number counts its element's sites in the structure's order.", "Spin–orbit coupling is left out, which can move the gradients at and beside Hf. In our tests it moved some heavy elements' by next to nothing, and Bi's in Bi₂Se₃ by over half."], "caution": "Some of these results are doubtful; see the notes after them.", "values": {"sites": {"Hf": {"Vzz_1e21_V_per_m2": -13.1, "asymmetry": 1.0, "isotope": "177Hf", "quadrupole_coupling_size_MHz": 1067, "highest_NQR_line_MHz": 204}, "Zr1": {"Vzz_1e21_V_per_m2": -3.1, "asymmetry": 0.41, "isotope": "91Zr", "quadrupole_coupling_size_MHz": 13.2, "highest_NQR_line_MHz": 3.84}, "Zr2": {"Vzz_1e21_V_per_m2": -1.88, "asymmetry": 0.63, "isotope": "91Zr", "quadrupole_coupling_size_MHz": 8.01, "highest_NQR_line_MHz": 2.25}, "Ni1": {"Vzz_1e21_V_per_m2": 1.72, "asymmetry": 0.34, "isotope": "61Ni", "quadrupole_coupling_size_MHz": 6.73, "highest_NQR_line_MHz": 3.43}, "Ni2": {"Vzz_1e21_V_per_m2": 4.53, "asymmetry": 0.52, "isotope": "61Ni", "quadrupole_coupling_size_MHz": 17.7, "highest_NQR_line_MHz": 9.25}, "Ni3": {"Vzz_1e21_V_per_m2": -1.7, "asymmetry": 0.15, "isotope": "61Ni", "quadrupole_coupling_size_MHz": 6.65, "highest_NQR_line_MHz": 3.34}, "Pd": {"Vzz_1e21_V_per_m2": null}, "As1": {"Vzz_1e21_V_per_m2": 13.2, "asymmetry": 0.19, "Vzz_axis": "towards a neighbouring Ni", "isotope": "75As", "quadrupole_coupling_size_MHz": 99.5, "highest_NQR_line_MHz": 50.1}, "As2": {"Vzz_1e21_V_per_m2": 5.88, "asymmetry": 0.05, "Vzz_axis": "towards a neighbouring Ni", "isotope": "75As", "quadrupole_coupling_size_MHz": 44.2, "highest_NQR_line_MHz": 22.1}, "As3": {"Vzz_1e21_V_per_m2": 1.87, "asymmetry": 0.74, "Vzz_axis": "at 61° to its shortest bond (to Ni)", "isotope": "75As", "quadrupole_coupling_size_MHz": 14.0, "highest_NQR_line_MHz": 7.63}, "As4": {"Vzz_1e21_V_per_m2": -14.2, "asymmetry": 0.92, "Vzz_axis": "towards a neighbouring Zr", "isotope": "75As", "quadrupole_coupling_size_MHz": 107, "highest_NQR_line_MHz": 60.4}}}, "structure": {"cell": {"a": 6.451, "b": 3.827, "c": 7.4, "beta": 90.73}, "sites": [["Hf", "1a", 0, 0, 0], ["Zr", "1b", 0.0566, 0.5, 0.3698], ["Zr", "1b", 0.5568, 0.5, 0.5058], ["Ni", "1a", 0.3845, 0, 0.2417], ["Ni", "1a", 0.8846, 0, 0.6278], ["Ni", "1b", 0.679, 0.5, 0.1274], ["Pd", "1b", 0.1546, 0.5, 0.7535], ["As", "1a", 0.2742, 0, 0.5577], ["As", "1a", 0.7599, 0, 0.3068], ["As", "1b", 0.305, 0.5, 0.069], ["As", "1b", 0.7568, 0.5, 0.8159]], "relaxed_in": "r²SCAN", "starting_structure": "a calculated one from the Open Quantum Materials Database"}, "ground_state": {"method": "r²SCAN", "program": "our DFT code", "energy_above_hull_meV_per_atom": 50, "magnetic_order": "none"}, "notes_on_the_results": {"notes": ["In 10²¹ V/m², Vzz comes out as −4.0 (asymmetry 0.38) at Pd. That isn't given as a value, since it's what is left of large parts that cancel, on which our codes have disagreed.", "By Löwdin's projections, As1's p orbital along the axis of Vzz holds 1.22 electrons, and the two across it 1.32 each on average; As2's p orbital along the axis of Vzz holds 1.31 electrons, and the two across it 1.32 each on average; As4's p orbital along the axis of Vzz holds 1.35 electrons, and the two across it 1.23 each on average. These counts move charge from anions to cations, so they compare only between sites with like neighbours, and to about 0.03 electron. In our tests an imbalance of under 0.2 electron followed the gradient poorly.", "The gradient at Ni1, Ni2 and Ni3 is less sure than the known error says. In our repeats of gradients over 0.3 × 10²¹ V/m² that passed our other checks, our DFT code's and VASP's sizes differed by over a quarter at 17 of 48 sites of Ni and 12 of 44 of Ir, against 4% of all others.", "At Hf, Zr1, Zr2, Ni1, Ni2 and Ni3, a coarser mesh of k-points may change the gradient by up to a quarter, or by 0.04 × 10²¹ V/m² where it is small.", "Where the asymmetry is near 1, Vzz's sign and axis say little."]}, "run_times": {"this_property": ["Our DFT code, r²SCAN single point with electric field gradients, 2 runs (11 atoms): 54 s (480 k-points) and 78 s (1,008 k-points) on 16 vCPUs (Intel Xeon).", "Our DFT code, r²SCAN single point (11 atoms, 480 k-points): 48 s on 16 vCPUs (Intel Xeon).", "Together these used 48 vCPU-minutes."]}}